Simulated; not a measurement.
{"formula": "BaCuBi", "space_group": "P6_3/mmc", "property": "Seebeck coefficient against doping and temperature", "of": {"carriers": "electrons"}, "method": {"name": "Boltzmann equation at a constant relaxation time, on r²SCAN's bands with spin–orbit coupling and without rVV10", "program": "The DFT code and BoltzTraP2 26.3.1", "known_error": "In our tests on six undoped semimetals at 300 K, it had the wrong sign in four, and missed the measured coefficients by 9 to 177 μV/K. In later tests with the DFT code on ScAs and WSi₂, whose bands overlap by over 1 eV, it had the right signs, and missed their small coefficients by up to 7 μV/K. Our only test on a doped crystal whose bands overlap by over 0.1 eV in r²SCAN was Cu₃SbSe₄, which is really a semiconductor, and there it missed measured coefficients by up to 340 μV/K. Our checks add no k-points between the lines that a note describes, so a value can occasionally be off by several times what they show, above all where many bands cross near an edge, as in a supercell."}, "notes": ["Each mass is that of one parabolic band with as many electrons and the same conductivity or Seebeck coefficient. Those are of the electrons alone, and count the undoped crystal's own among them.", "The values without an axis are for grains of all orientations side by side.", "While one sign of carrier conducts, the coefficient depends on how the relaxation time changes with energy, and not on its length. The second set of values has scattering in proportion to the density of states, which in doped crystals missed measurements by more, nearly always falling short, and sometimes had the wrong sign. Among undoped semimetals it had the measured sign in CoSi, NbP, NbAs, TaAs and ScAs, but on r²SCAN's bands not in Fe₂VAl.", "Doping only moves the Fermi level in the static crystal's bands, which is crude at 10²¹ per cm³. Phonon drag and polarons are left out, and whether the crystal can be so doped or so heated isn't calculated."], "caution": "Some of these results are doubtful; see the notes after them.", "structure": {"cell": {"a": 4.691, "c": 9.524}, "sites": [["Ba", "2a", 0, 0, 0], ["Cu", "2c", "1/3", "2/3", 0.25], ["Bi", "2d", "1/3", "2/3", 0.75]], "relaxed_in": "r²SCAN+rVV10", "starting_structure": "a measured one from the Crystallography Open Database"}, "values": {"net_doping_per_cm3": [1e+18, 1e+19, 1e+20, 1e+21], "seebeck_coefficient_microvolt_per_K": {"300 K": [-21, -23, -36, -53], "600 K": [-23, -26, -52, -90], "900 K": [-20, -23, -49, -113]}, "seebeck_coefficient_with_scattering_by_density_of_states_microvolt_per_K": {"300 K": [80, 79, 57, -3], "600 K": [72, 73, 83, 23], "900 K": [58, 59, 70, 62]}, "seebeck_coefficient_by_axis_microvolt_per_K": {"a": {"300 K": [-17, -19, -33, -56], "600 K": [-19, -22, -48, -95], "900 K": [-17, -20, -47, -117]}, "c": {"300 K": [-50, -53, -63, -33], "600 K": [-50, -54, -76, -55], "900 K": [-41, -44, -65, -85]}}, "conductivity_over_relaxation_time_1e18_per_ohm_m_s": {"300 K": [13, 13, 15, 40], "600 K": [15, 15, 16, 39], "900 K": [19, 19, 19, 38]}, "conductivity_over_relaxation_time_by_axis_1e18_per_ohm_m_s": {"a": {"300 K": [17, 17, 19, 52], "600 K": [20, 20, 22, 51], "900 K": [25, 25, 26, 51]}, "c": {"300 K": [4.2, 4.3, 5.6, 17], "600 K": [5.0, 5.1, 5.9, 15], "900 K": [6.0, 6.0, 6.5, 13]}}, "undoped_seebeck_coefficient_microvolt_per_K": {"300 K": -21, "600 K": -23, "900 K": -20}, "undoped_seebeck_coefficient_with_scattering_by_density_of_states_microvolt_per_K": {"300 K": 80, "600 K": 72, "900 K": 58}, "undoped_seebeck_coefficient_by_axis_microvolt_per_K": {"a": {"300 K": -17, "600 K": -19, "900 K": -17}, "c": {"300 K": -50, "600 K": -50, "900 K": -41}}, "undoped_conductivity_over_relaxation_time_1e18_per_ohm_m_s": {"300 K": 13, "600 K": 15, "900 K": 19}, "undoped_conductivity_over_relaxation_time_by_axis_1e18_per_ohm_m_s": {"a": {"300 K": 17, "600 K": 20, "900 K": 25}, "c": {"300 K": 4.2, "600 K": 5.0, "900 K": 6.0}}, "undoped_carriers_of_each_sign_per_cm3": {"300 K": 7.4e+19, "600 K": 1e+20, "900 K": 1.4e+20}, "fermi_level_above_the_conduction_band_bottom_eV": {"300 K": [0.04, 0.04, 0.08, 0.23], "600 K": [0.01, 0.01, 0.05, 0.21], "900 K": [-0.03, -0.03, 0.01, 0.18]}, "conductivity_mass_in_electron_masses": {"300 K": [0.6, 0.6, 0.63, 0.75], "600 K": [0.67, 0.68, 0.69, 0.8], "900 K": [0.77, 0.77, 0.78, 0.88]}, "seebeck_mass_in_electron_masses": {"300 K": [1.2, 1.2, 1.3, 2.1], "600 K": [1.5, 1.5, 1.6, 2.0], "900 K": [1.8, 1.8, 1.8, 2.1]}, "highest_power_factor_over_relaxation_time_1e10_W_per_m_K2_s": {"300 K": 11, "600 K": 32, "900 K": 49}, "doping_at_that_power_factor_per_cm3": {"300 K": 1e+21, "600 K": 1e+21, "900 K": 1e+21}, "seebeck_coefficient_at_that_power_factor_microvolt_per_K": {"300 K": -53, "600 K": -90, "900 K": -113}, "overlap_of_these_bands_eV": 0.4}, "ground_state": {"method": "r²SCAN+rVV10", "program": "dft", "energy_above_hull_meV_per_atom": 62, "magnetic_order": "none"}, "notes_on_the_results": {"notes": ["The undoped crystal's own electrons and holes change the coefficient by 10 μV/K or more up to 10²⁰ per cm³ at 300 K, up to 10²¹ at 600 K and up to 10²¹ at 900 K, and the second set's often at heavier doping and lower temperature too. Those values hang on the overlap, and on giving electrons and holes the same relaxation time. r²SCAN can close a real gap.", "The bands have an overlap of 0.40 eV, against an overlap of 0.06 eV without spin–orbit coupling. A narrow gap or an overlap can change much with the method, and these results with it.", "Within 0.3 eV of their bottom, the conduction bands have minima at M (3 valleys) and at M (3 valleys, 0.17 eV higher). Valleys with a barrier of under 15 meV between them count as one. Where two bands cross, the interpolation can make the crossing look like a valley.", "The sums count the calculated bands' states within 1.2 eV of the band edges, with BoltzTraP2's limit on the Fermi function's argument (fd._FD_XMAX) set to 60. For the second set, our script finds the mean squared velocity at each energy in bins of 0.005 meV, on up to eight randomly shifted k-meshes.", "BoltzTraP2 interpolated the bands from 660 k-points that symmetry leaves distinct, and misses further points near the edges by about 1 meV. The crystal's lattice planes lie up to 9.5 Å apart, so each k-point near a band edge was put on a line of 16 across the zone, at right angles to those planes. As a check, the sums were repeated with lines of half as many, and with a Fourier series that is smoother from one line to the next, and on a coarser mesh of the interpolated bands, each time with other random shifts. That changes the given tables of Seebeck coefficients and conductivities by 1% or less, with a coefficient's size taken as at least 86 μV/K and at most 500.", "If the real crystal has a gap, even HSE06 may leave it too narrow or closed, since the structure was relaxed without one, which can move the bonds that set it.", "The undoped values hang on the overlap, and the coefficient above all on the assumption that electrons and holes have the same relaxation time. At 300, 600 and 900 K the two sets disagree even in its sign, so the bands alone don't settle it.", "The highest power factor is sought among the dopings of 10¹⁷ to 10²¹ per cm³ that give the coefficient the carriers' own sign, and leave the Fermi level within 0.5 eV of the overlap. At 300, 600 and 900 K it is still rising at one of those limits. At 300 and 600 K its coefficient is under 100 μV/K in size, so the carriers' own conduction of heat would leave a poor thermoelectric.", "The remaining notes are on the crystal's structure and ground state.", "The ground state's bands, in r²SCAN+rVV10, touch or overlap only slightly, and that functional can close a real gap.", "Spin–orbit coupling takes the ground state's density of states at the Fermi level from 0.04 to 0.08 per eV per atom."]}, "run_times": {"this_property": ["r²SCAN single point, 2 runs (6 atoms): 5 s (75 k-points) and 14 s (726 k-points) on 4 vCPUs (AMD EPYC).", "r²SCAN single point with band energies, 2 runs (6 atoms, 324 k-points): 12 s (bands at 8 k-points) and 22 s (bands at 115 k-points) on 4 vCPUs (AMD EPYC).", "r²SCAN single point with band energies (6 atoms, 324 k-points, bands at 331 k-points): 11 s on 16 vCPUs (AMD EPYC).", "r²SCAN+SOC single point with band energies, 4 runs (6 atoms, 405 k-points): from 10 s (bands at 36 k-points) to 33 s (bands at 216 k-points) on 16 vCPUs (AMD EPYC), summing to 84 s.", "r²SCAN+SOC single point with band energies, 2 runs (6 atoms, 405 k-points, bands at 152 k-points): 3.5 to 5.3 min each on 4 vCPUs (Intel Xeon).", "BoltzTraP2, band interpolation and Boltzmann transport, 4 runs (6 atoms, 8 bands): from 27 s to 56 s (both of those: 660 irreducible k-points) on 4 vCPUs (Intel Xeon), summing to 3.0 min.", "BoltzTraP2, band interpolation and search for valleys (6 atoms, 8 bands, 362 irreducible k-points): 11 s on 4 vCPUs (Intel Xeon).", "Together these used 77 vCPU-minutes."]}}